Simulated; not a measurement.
{"formula": "Cs3Cr2H9", "space_group": "P6_3/mmc", "property": "effective masses", "method": {"name": "r²SCAN without spin–orbit coupling or phonons, as the bare bands' conductivity masses, averaged over each edge's carriers at 300 K", "program": "The DFT code and BoltzTraP2 26.3.1"}, "notes": ["A carrier's mass is the harmonic mean over directions.", "The distance to the next band is the least at one k-point, among the states within 0.1 eV of the edge.", "Spin–orbit coupling splits a degenerate valence top, and can make the holes' density-of-states mass lighter.", "The moments are held in their order, which a real crystal may have lost at 300 K. Another order, even of nearly the same energy, can halve or double a heavy mass.", "Values are capped at 50 mₑ. A heavier mass is only rough, and the interpolation's noise can make it far too light.", "The remaining notes are on the crystal's structure and ground state.", "r²SCAN can choose the wrong magnetic order, or give one to a crystal that really has none."], "caution": "Some of these results are doubtful; see the notes after them.", "structure": {"cell": {"a": 6.375, "c": 15.2}, "sites": [["Cs", "2b", 0, 0, 0.25], ["Cs", "4f", "1/3", "2/3", 0.0795], ["Cr", "4f", "1/3", "2/3", 0.669], ["H", "6h", 0.5457, 0.0914, 0.25], ["H", "12k", 0.207, 0.414, 0.6062]], "relaxed_in": "r²SCAN", "starting_structure": "a calculated one from the Alexandria database"}, "values": {"electron_mass_mₑ": 5.8, "electron_masses_by_direction_mₑ": {"in the ab plane": 6.5, "along c": 4.8}, "electron_density_of_states_mass_mₑ": 13, "effective_density_of_conduction_states_at_300_K_per_cm3": 1.1e+21, "conduction_bottom_at": "M", "distance_to_the_next_conduction_band_of_its_spin_eV": 0.0, "hole_mass_mₑ": "over 50", "hole_masses_by_direction_mₑ": {"in the ab plane": "over 50", "along c": 46}, "hole_density_of_states_mass_mₑ": 46, "effective_density_of_valence_states_at_300_K_per_cm3": 7.7e+21, "valence_top_at": "Γ", "distance_to_the_next_valence_band_of_its_spin_eV": 0.0}, "ground_state": {"method": "r²SCAN", "program": "dft", "energy_above_hull_meV_per_atom": 0, "magnetic_order": "antiferromagnetic"}, "notes_on_the_results": {"notes": ["The valence band comes within 0.02 eV of its top at M too.", "Holes, whose edge lies at Γ: 120 mₑ in the ab plane and 46.2 along c, with a harmonic mean of 79. Their band comes within 0.02 eV of that edge at M, where the gap counts as direct. Their density-of-states mass, with all bands and valleys, is 45.6 mₑ. Two bands of one spin meet at the edge, to within 5 meV.", "A check of the slopes at some points suggests that the interpolation makes the holes about 7% too light.", "The remaining notes are on the crystal's structure and ground state.", "Without a U, the gap in r²SCAN of a compound with moments on an open d shell can be several times too narrow."], "on_the_method": {"known_error": "We have no test on magnets or on bands as narrow as its electrons' and holes', whose masses depend strongly on the functional, and whose real carriers often hop as small polarons."}}, "run_times": {"this_property": ["r²SCAN single point with band energies, 6 runs (28 atoms, 108 k-points, spin-polarised): from 23 s (bands at 1 k-point) to 2.4 min (bands at 320 k-points) on 16 vCPUs, summing to 7.4 min.", "BoltzTraP2, band interpolation and Boltzmann transport (28 atoms, 24 bands, 158 irreducible k-points): 6 s on 4 vCPUs (Intel Xeon).", "Together these used 2.0 vCPU-hours."]}}